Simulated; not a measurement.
{"formula": "NaScPuBr6", "space_group": "P-31c", "property": "magnetic ground state among collinear orders", "method": {"name": "r²SCAN+rVV10", "program": "dft", "known_error": "On compounds of Ce, Yb and the actinides in our tests, it told rightly whether a magnet has a net moment or is an antiferromagnet in 29 of 41, and gave moments to 30 of 43 that have no magnetic order."}, "notes": ["The moments are spins alone, and a site's is that within a sphere whose radius is about 0.4 of its atom's shortest bond.", "The values with spin–orbit coupling rest on a further run, with no atom moved and the spins started along c. All the others leave it out. A small change in an actinide's spin doesn't show that the coupling matters little.", "A partly filled 5f shell has several states in r²SCAN, and a calculation can end in one that is up to 0.1 eV per atom above the lowest, with another gap and another ranking of the magnetic orders.", "The moments on plutonium are the spins alone, without the orbital moment, which opposes the spin and is usually as large or larger. The real moments on plutonium, and their order, may be quite different, or they may vanish. With five 5f electrons plutonium's real moment is about 1 μB at most, and with six it is zero, so a larger spin here doesn't mean a larger real moment.", "r²SCAN puts the filled 5f levels of plutonium too high and the empty ones too low, so the real gap may be much wider than r²SCAN's, as it was by 1.5 to 2 eV in our tests of three dioxides."], "caution": "Some of these results are doubtful; see the notes after them.", "structure": {"cell": {"a": 7.127, "c": 12.7}, "sites": [["Na", "2b", 0, 0, 0], ["Sc", "2c", "1/3", "2/3", 0.25], ["Pu", "2d", "2/3", "1/3", 0.25], ["Br", "12i", 0.029, 0.3603, 0.1264]], "relaxed_in": "r²SCAN+rVV10", "starting_structure": "a calculated one from the Alexandria database"}, "values": {"magnetic_order": "ferromagnetic", "kind_of_order_is_decided_in_this_method": false, "net_moment_μB_per_formula_unit": 6.0, "magnetisation_T": 0.25, "site_moments_μB": {"Sc": 0.25, "Pu": 5.29}, "with_spin_orbit": {"sizes_of_spin_moments_μB": {"Sc": 0.29, "Pu": 5.08}, "net_spin_moment_μB_per_formula_unit": 5.86}, "without_it_on_the_same_k_points": {"sizes_of_spin_moments_μB": {"Sc": 0.25, "Pu": 5.29}, "net_spin_moment_μB_per_formula_unit": 6.0}, "list_of_orders": [{"order": "parallel spins", "energy_meV_per_magnetic_atom": 0}, {"order": "spins opposed in none of the Pu–Pu pairs at 7.14 Å and half at 7.55 Å", "energy_meV_per_magnetic_atom": 0.3}, {"order": "spins opposed in none of the Pu–Pu pairs at 7.14 Å and all at 7.55 Å", "energy_meV_per_magnetic_atom": 0.7}, {"order": "spins opposed in 2/3 of the Pu–Pu pairs at 7.14 Å and 1/3 at 7.55 Å", "energy_meV_per_magnetic_atom": 3.4}]}, "ground_state": {"method": "r²SCAN+rVV10", "program": "dft", "energy_above_hull_meV_per_atom": 24}, "notes_on_the_results": {"notes": ["By their coarse meshes of k-points, the list's energies can be several meV off.", "The magnetic order is undecided, since the lowest states are too close to rank with confidence. One of them has opposed spins and no net moment, and the values are for another.", "This is the lowest state found from six collinear starts. The list's distances and energies, per Pu, are from rougher runs with fewer k-points, on the structure to which parallel spins first relaxed. With the two compared states relaxed and with the full k-points, the best other state (spins opposed in none of the pairs at 7.14 Å and all at 7.55 Å) lies 0.6 meV per Pu higher. The list leaves out further states, from +3.4 up.", "Parallel spins gain 10.6 meV per Pu by a distortion that changes the crystal's symmetry, to which an opposed order led, and the comparison allows for that. Much of that gain may come from another filling of the f orbitals, and not from the atoms' moves.", "A distortion to a lower symmetry strains the crystal by up to 0.7% and shifts atoms by up to 0.05 Å, which is averaged out in the structure that is given."]}}